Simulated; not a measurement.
{"material": "amorphous Zr₀.₉Si₀.₁O₁.₇₁N₀.₁₉ on monolayer WS₂", "family": "amorphous insulators on monolayer channels", "design": {"channel": "WS2", "host": "Zr", "guest": "Si", "share": 0.1, "nitrogen": 0.1}, "what": "one periodic stack of amorphous Zr₀.₉Si₀.₁O₁.₇₁N₀.₁₉ and monolayer WS₂, with two interfaces", "formula": "W12Zr35H8N8O70S24Si4", "method": "A stack is periodic, with one perfect trigonal prismatic sheet of 12 formula units between the two faces of a film of the insulator. The film was melted and quenched alone by the learned potential PET-MAD, with every mass set to 25 u, and four hydrogens on each face, which extra anions balance (two H₂O in an oxide). Restraints kept it within 21 Å, the anions apart, and each hydrogen on an anion near its face. That potential, with D3's dispersion, laid the sheet on the film and set the stack's height. Then r²SCAN+rVV10 relaxed its atoms for up to about eight steps at Γ, and r²SCAN at one other k-point lined up the sheet and the film's middle by the potentials at their atoms. The insulator's edges are medians over 6 cells of the glass alone, which PET-MAD quenched and r²SCAN relaxed. They are from PBE0 with 1/ε∞ of exact exchange, in one snapshot of PET-MAD's zero-point and 300 K vibrations. The sheet is cut from the 2H crystal, as r²SCAN+rVV10 relaxes that. Its edges are the free sheet's in HSE06, each moved as spin–orbit coupling moves r²SCAN's. The code is our DFT code, but for the crystal, the spin–orbit shifts and the glass's ε∞, which are VASP's.", "check_against_measurements": {"summary": "This method failed its check, against 20 barriers for holes by photoemission on MoS₂ and WS₂ of one or more layers. A change of insulator was 1.31 eV off (root mean square), where 0.5 was allowed and predicting no change gives 1.28. The values were 1.0 eV off, and the worst, one each of TiO₂ and ZnO, 2.5 eV. Three changes of channel on silica were 0.95 eV off, against 0.57. Six conduction edges by internal photoemission were from 0.4 eV too low to 1.4 eV too high. These figures are from before hydrogen was tethered to the anions in the melt. The channel's gap, which the barrier for electrons subtracts, is unchecked, as are the density, the permittivity and the bonds.", "properties": {}}, "caveats": ["The barriers rest on the dipoles of the film's faces, which the potential and the assumed amount of hydrogen set, and the standard errors leave that out. The potential feels no long-range field, and nothing keeps a film unpolarised. So a stack's barriers are for the film's middle, between faces whose own can differ by 2 eV. An insulator that is grown on a sheet may meet it quite differently, and its screening of the sheet's gap isn't included.", "A stack has a gap if r²SCAN gives it over 0.3 eV at its one k-point. The others are averaged in, and the mean is unsound if they are the majority.", "By our own rule, a cell is partly crystallised if its cations' strongest Bragg peak is over half a perfect crystal's. Glassy ones have 0.15 to 0.4 of it, and some lie between.", "The hybrid's gaps of these glasses can miss those of real films by about 2 eV either way. Silica's is 9.9 eV against a measured 8.9 (Afanas'ev and Stesmans, 2000).", "The quick quench leaves defects in some films, such as molecules of water, or silicon with under four anions."], "against_photoemission": "This very pair wasn't compared. In the check's ZrO₂ on monolayer WS₂, the barrier for holes is 0.57 eV below one group's measured value. Nitrogen moves the valence edge, and this design may miss by another amount.", "this_stack": {"electron_barrier_ev": 1.721, "hole_barrier_ev": 1.337, "r2scan_gap_at_one_k_point_ev": 2.43}, "mean_of_all_stacks": {"electron_barrier_ev": 1.427, "hole_barrier_ev": 1.63, "percent_with_a_gap": 100.0}, "partly_crystallised": false, "strongest_bragg_peak_of_the_cations": 0.246, "closest_pair_across_without_hydrogen": {"atoms": "S–O", "angstrom": 3.03}, "hydrogens_on_no_anion": 0, "oxygens_with_two_or_more_hydrogens": 0, "silicons_with_under_four_anions": 0, "quench_ps": 13.8, "structure_from_learned_potential": {"lattice_angstrom": [[10.97, 0.0, 0.0], [-5.485, 9.5, 0.0], [0.0, 0.0, 23.885]], "sites_fractional": [["W", 0.1552, 0.6821, 0.0617], ["S", 0.8231, 0.3508, 0.9959], ["S", 0.822, 0.3473, 0.127], ["W", 0.3217, 0.015, 0.0606], ["S", 0.9864, 0.6809, 0.9976], ["S", 0.9895, 0.6821, 0.1281], ["W", 0.155, 0.1815, 0.0604], ["S", 0.8212, 0.8485, 0.9998], ["S", 0.8215, 0.8494, 0.1277], ["W", 0.3221, 0.5149, 0.0609], ["S", 0.988, 0.1818, 0.9954], ["S", 0.9903, 0.1833, 0.1268], ["W", 0.4875, 0.8476, 0.0607], ["S", 0.1553, 0.5166, 0.9954], ["S", 0.1565, 0.5156, 0.1266], ["W", 0.4882, 0.348, 0.0611], ["S", 0.1526, 0.0122, 0.995], ["S", 0.1568, 0.0169, 0.1265], ["W", 0.6535, 0.6801, 0.0626], ["S", 0.3223, 0.3487, 0.9951], ["S", 0.3212, 0.348, 0.126], ["W", 0.8228, 0.0175, 0.0619], ["S", 0.4895, 0.6816, 0.9958], ["S", 0.4869, 0.6818, 0.1267], ["W", 0.6554, 0.1835, 0.0604], ["S", 0.321, 0.8476, 0.9957], ["S", 0.3226, 0.8495, 0.1265], ["W", 0.8212, 0.5146, 0.0627], ["S", 0.4884, 0.1819, 0.9951], ["S", 0.4882, 0.1814, 0.1262], ["W", 0.9894, 0.8484, 0.0628], ["S", 0.6563, 0.5159, 0.9968], ["S", 0.653, 0.5135, 0.128], ["W", 0.9889, 0.3486, 0.0611], ["S", 0.6556, 0.015, 0.9956], ["S", 0.6532, 0.0166, 0.1246], ["O", 0.6736, 0.6027, 0.3027], ["N", 0.0995, 0.1025, 0.8472], ["O", 0.9413, 0.9453, 0.6996], ["Zr", 0.2615, 0.9467, 0.4764], ["O", 0.6715, 0.5224, 0.7996], ["O", 0.4273, 0.9562, 0.772], ["Zr", 0.4455, 0.7844, 0.7899], ["Zr", 0.6678, 0.4719, 0.4509], ["O", 0.8984, 0.2853, 0.498], ["O", 0.2497, 0.3164, 0.7665], ["O", 0.0605, 0.5601, 0.5925], ["Zr", 0.3555, 0.0645, 0.327], ["O", 0.9026, 0.7539, 0.7943], ["O", 0.565, 0.7161, 0.454], ["O", 0.8873, 0.1788, 0.4016], ["O", 0.3888, 0.3127, 0.6018], ["Si", 0.0008, 0.9956, 0.3114], ["Zr", 0.9142, 0.6227, 0.5629], ["Zr", 0.9457, 0.8318, 0.4471], ["Zr", 0.4568, 0.4121, 0.7732], ["O", 0.3015, 0.8531, 0.3221], ["O", 0.2769, 0.3195, 0.352], ["Zr", 0.1653, 0.1441, 0.5958], ["O", 0.2855, 0.0775, 0.5431], ["Zr", 0.8793, 0.7038, 0.3192], ["O", 0.9306, 0.1234, 0.7619], ["O", 0.5572, 0.0782, 0.3231], ["O", 0.3596, 0.4676, 0.2509], ["O", 0.1646, 0.31, 0.5517], ["O", 0.6478, 0.922, 0.3638], ["Zr", 0.365, 0.0212, 0.6094], ["O", 0.9339, 0.8666, 0.2652], ["Si", 0.888, 0.3928, 0.4532], ["Zr", 0.1544, 0.6651, 0.3692], ["O", 0.5779, 0.639, 0.5818], ["Zr", 0.4695, 0.4205, 0.305], ["N", 0.6944, 0.9431, 0.2472], ["O", 0.1482, 0.2917, 0.4402], ["O", 0.3677, 0.7166, 0.2423], ["O", 0.0347, 0.7538, 0.3863], ["Zr", 0.8419, 0.5654, 0.7461], ["O", 0.5766, 0.1636, 0.593], ["O", 0.1592, 0.0266, 0.3218], ["Zr", 0.7555, 0.95, 0.721], ["O", 0.8933, 0.8896, 0.363], ["O", 0.2225, 0.6959, 0.7732], ["O", 0.7017, 0.3736, 0.7093], ["O", 0.0279, 0.4705, 0.4121], ["Zr", 0.0769, 0.3752, 0.6403], ["O", 0.123, 0.2244, 0.6653], ["Zr", 0.9375, 0.3101, 0.7867], ["N", 0.3131, 0.5472, 0.6306], ["O", 0.5438, 0.019, 0.4531], ["Zr", 0.7655, 0.8374, 0.5538], ["O", 0.4576, 0.395, 0.4895], ["Zr", 0.2189, 0.8531, 0.724], ["N", 0.1658, 0.5055, 0.3162], ["O", 0.702, 0.7308, 0.7256], ["Zr", 0.699, 0.7162, 0.8122], ["O", 0.6625, 0.8872, 0.8013], ["O", 0.4814, 0.6017, 0.8088], ["O", 0.9669, 0.0408, 0.5614], ["O", 0.068, 0.4029, 0.8514], ["Zr", 0.041, 0.8819, 0.8474], ["O", 0.795, 0.6891, 0.5094], ["Zr", 0.3191, 0.2635, 0.4275], ["O", 0.7098, 0.8889, 0.6366], ["O", 0.4646, 0.2437, 0.7944], ["Si", 0.9977, 0.8553, 0.6634], ["N", 0.7292, 0.3314, 0.4193], ["O", 0.6374, 0.9285, 0.5424], ["O", 0.7373, 0.4765, 0.5947], ["Zr", 0.3775, 0.4721, 0.5538], ["Zr", 0.5729, 0.3417, 0.6402], ["O", 0.3687, 0.1072, 0.4097], ["Zr", 0.6371, 0.7389, 0.3769], ["O", 0.4922, 0.7773, 0.7112], ["O", 0.7693, 0.6493, 0.4034], ["Zr", 0.5368, 0.6558, 0.6637], ["O", 0.1287, 0.0353, 0.452], ["O", 0.8748, 0.5137, 0.4896], ["O", 0.6783, 0.0778, 0.694], ["O", 0.0715, 0.7975, 0.5051], ["O", 0.7369, 0.2161, 0.8016], ["Zr", 0.5688, 0.1649, 0.7544], ["O", 0.3185, 0.8407, 0.652], ["O", 0.4447, 0.2404, 0.2808], ["Zr", 0.266, 0.6845, 0.5913], ["Zr", 0.4907, 0.8619, 0.3015], ["O", 0.5208, 0.4047, 0.3885], ["O", 0.8372, 0.8294, 0.8802], ["Si", 0.3236, 0.578, 0.2816], ["O", 0.1042, 0.7604, 0.8808], ["O", 0.4469, 0.1461, 0.6821], ["O", 0.8997, 0.7864, 0.607], ["O", 0.8903, 0.2334, 0.6084], ["O", 0.0128, 0.3996, 0.7118], ["O", 0.5162, 0.4681, 0.6921], ["O", 0.3429, 0.7034, 0.8712], ["O", 0.9912, 0.609, 0.2974], ["O", 0.2884, 0.7843, 0.4354], ["O", 0.3546, 0.8799, 0.5434], ["O", 0.8438, 0.9387, 0.473], ["Zr", 0.4745, 0.823, 0.4818], ["N", 0.0078, 0.7224, 0.6963], ["Zr", 0.9777, 0.1592, 0.4865], ["O", 0.339, 0.6294, 0.5228], ["Zr", 0.7018, 0.0802, 0.6092], ["O", 0.9423, 0.5138, 0.799], ["Zr", 0.0819, 0.3142, 0.3589], ["Zr", 0.1266, 0.6056, 0.8463], ["O", 0.1665, 0.9698, 0.7755], ["N", 0.171, 0.9876, 0.6521], ["N", 0.4547, 0.6629, 0.3334], ["O", 0.9977, 0.1402, 0.3048], ["Zr", 0.6779, 0.1246, 0.3942], ["Zr", 0.1146, 0.1223, 0.745], ["H", 0.011, 0.5507, 0.2733], ["H", 0.6884, 0.982, 0.2091], ["H", 0.7216, 0.8684, 0.2388], ["H", 0.7798, 0.0218, 0.2673], ["H", 0.8198, 0.8614, 0.9156], ["H", 0.0433, 0.1423, 0.8657], ["H", 0.3773, 0.6528, 0.8929], ["H", 0.2023, 0.1717, 0.8561]]}, "structure_after_r2scan": {"lattice_angstrom": [[10.97, 0.0, 0.0], [-5.485, 9.5, 0.0], [0.0, 0.0, 23.885]], "sites_fractional": [["W", 0.0876, 0.6319, 0.0676], ["S", 0.7544, 0.299, 0.0014], ["S", 0.7542, 0.2977, 0.1331], ["W", 0.2542, 0.9644, 0.0668], ["S", 0.9205, 0.6314, 0.002], ["S", 0.9208, 0.6318, 0.1336], ["W", 0.0877, 0.1312, 0.0668], ["S", 0.7529, 0.7971, 0.0029], ["S", 0.7537, 0.7978, 0.1336], ["W", 0.2541, 0.4644, 0.0672], ["S", 0.9202, 0.1308, 0.0013], ["S", 0.9218, 0.1322, 0.1328], ["W", 0.4201, 0.7972, 0.0673], ["S", 0.0877, 0.4658, 0.0015], ["S", 0.0876, 0.4646, 0.1331], ["W", 0.4203, 0.2977, 0.0673], ["S", 0.0868, 0.9636, 0.0011], ["S", 0.0885, 0.9654, 0.1329], ["W", 0.5865, 0.6305, 0.0679], ["S", 0.2542, 0.298, 0.0012], ["S", 0.2536, 0.2974, 0.133], ["W", 0.754, 0.9649, 0.0676], ["S", 0.421, 0.6309, 0.0015], ["S", 0.4198, 0.6306, 0.1329], ["W", 0.5874, 0.1321, 0.0669], ["S", 0.2543, 0.7973, 0.0016], ["S", 0.2545, 0.7987, 0.1332], ["W", 0.7541, 0.4648, 0.0677], ["S", 0.4208, 0.1317, 0.0012], ["S", 0.4204, 0.1309, 0.1328], ["W", 0.921, 0.7981, 0.0678], ["S", 0.5876, 0.4649, 0.0019], ["S", 0.5866, 0.4638, 0.1335], ["W", 0.9208, 0.2983, 0.067], ["S", 0.5873, 0.9644, 0.0015], ["S", 0.5861, 0.965, 0.1324], ["O", 0.7066, 0.5755, 0.2903], ["N", 0.1134, 0.1241, 0.8469], ["O", 0.957, 0.964, 0.6938], ["Zr", 0.2982, 0.9671, 0.4735], ["O", 0.6885, 0.5422, 0.7984], ["O", 0.4459, 0.9758, 0.769], ["Zr", 0.4629, 0.8025, 0.7866], ["Zr", 0.6847, 0.4877, 0.4522], ["O", 0.9086, 0.2917, 0.4962], ["O", 0.2682, 0.3321, 0.7636], ["O", 0.0834, 0.5738, 0.5917], ["Zr", 0.3684, 0.0677, 0.3217], ["O", 0.9191, 0.7714, 0.7953], ["O", 0.587, 0.7133, 0.4663], ["O", 0.8778, 0.1734, 0.3994], ["O", 0.4107, 0.3257, 0.5987], ["Si", 0.0151, 0.0024, 0.3077], ["Zr", 0.9402, 0.6378, 0.5615], ["Zr", 0.978, 0.8348, 0.4455], ["Zr", 0.4762, 0.4293, 0.7711], ["O", 0.325, 0.8596, 0.324], ["O", 0.2929, 0.3264, 0.3511], ["Zr", 0.1844, 0.163, 0.5895], ["O", 0.3041, 0.0931, 0.5391], ["Zr", 0.8958, 0.7095, 0.3144], ["O", 0.9453, 0.1381, 0.7585], ["O", 0.579, 0.0862, 0.3249], ["O", 0.3923, 0.4809, 0.252], ["O", 0.1925, 0.3394, 0.5545], ["O", 0.6129, 0.9163, 0.3946], ["Zr", 0.3843, 0.0395, 0.6063], ["O", 0.9406, 0.8744, 0.2611], ["Si", 0.9057, 0.4049, 0.4523], ["Zr", 0.1731, 0.6709, 0.3681], ["O", 0.6026, 0.6505, 0.5805], ["Zr", 0.503, 0.4282, 0.3038], ["N", 0.7239, 0.9654, 0.2579], ["O", 0.1482, 0.2783, 0.4378], ["O", 0.4064, 0.7342, 0.2492], ["O", 0.0458, 0.7523, 0.3832], ["Zr", 0.8564, 0.5872, 0.7426], ["O", 0.5971, 0.1812, 0.5905], ["O", 0.1718, 0.0259, 0.3154], ["Zr", 0.771, 0.9661, 0.7167], ["O", 0.9089, 0.8981, 0.3595], ["O", 0.2408, 0.7191, 0.7687], ["O", 0.7209, 0.3915, 0.707], ["O", 0.0396, 0.4681, 0.4079], ["Zr", 0.1008, 0.3922, 0.6359], ["O", 0.1436, 0.2384, 0.6613], ["Zr", 0.959, 0.3288, 0.7832], ["N", 0.3413, 0.5693, 0.6291], ["O", 0.5271, 0.0422, 0.4622], ["Zr", 0.7775, 0.8409, 0.548], ["O", 0.4709, 0.4042, 0.4876], ["Zr", 0.2409, 0.8801, 0.7214], ["N", 0.21, 0.5245, 0.3215], ["O", 0.7233, 0.7472, 0.7243], ["Zr", 0.7174, 0.7371, 0.8113], ["O", 0.6799, 0.9055, 0.7983], ["O", 0.4991, 0.621, 0.8065], ["O", 0.9851, 0.0543, 0.5513], ["O", 0.0885, 0.4273, 0.8479], ["Zr", 0.0596, 0.905, 0.8463], ["O", 0.8174, 0.695, 0.5064], ["Zr", 0.3353, 0.2709, 0.4246], ["O", 0.7226, 0.9016, 0.6307], ["O", 0.4874, 0.2624, 0.7912], ["Si", 0.0156, 0.874, 0.6591], ["N", 0.7428, 0.3464, 0.4224], ["O", 0.6759, 0.959, 0.5319], ["O", 0.7595, 0.4891, 0.5907], ["Zr", 0.4019, 0.4934, 0.5503], ["Zr", 0.5936, 0.3575, 0.6365], ["O", 0.3925, 0.1234, 0.4022], ["Zr", 0.6736, 0.7679, 0.3921], ["O", 0.5172, 0.7984, 0.7087], ["O", 0.7849, 0.6578, 0.3994], ["Zr", 0.5574, 0.6716, 0.6615], ["O", 0.1548, 0.0329, 0.4443], ["O", 0.9069, 0.5344, 0.4867], ["O", 0.6968, 0.0943, 0.6893], ["O", 0.1014, 0.8104, 0.5056], ["O", 0.7577, 0.2329, 0.7988], ["Zr", 0.5921, 0.1842, 0.7509], ["O", 0.3368, 0.8598, 0.6505], ["O", 0.465, 0.2438, 0.2779], ["Zr", 0.2886, 0.7031, 0.5908], ["Zr", 0.5174, 0.8717, 0.3103], ["O", 0.539, 0.4149, 0.3882], ["O", 0.8569, 0.8605, 0.88], ["Si", 0.3674, 0.5934, 0.2866], ["O", 0.1173, 0.7783, 0.8795], ["O", 0.4658, 0.1615, 0.6793], ["O", 0.9185, 0.8022, 0.6026], ["O", 0.9124, 0.248, 0.6069], ["O", 0.0394, 0.4144, 0.709], ["O", 0.5371, 0.4846, 0.6904], ["O", 0.3563, 0.7179, 0.867], ["O", 0.0279, 0.6319, 0.2936], ["O", 0.3058, 0.7893, 0.434], ["O", 0.382, 0.8959, 0.5439], ["O", 0.8534, 0.9282, 0.4627], ["Zr", 0.4962, 0.8406, 0.4783], ["N", 0.0247, 0.7432, 0.6944], ["Zr", 0.9664, 0.1504, 0.4773], ["O", 0.3611, 0.6498, 0.5213], ["Zr", 0.7237, 0.098, 0.6034], ["O", 0.9593, 0.5313, 0.7929], ["Zr", 0.1008, 0.3245, 0.3577], ["Zr", 0.1402, 0.6276, 0.8411], ["O", 0.1814, 0.9908, 0.7737], ["N", 0.189, 0.0054, 0.6477], ["N", 0.5096, 0.6782, 0.3356], ["O", 0.0163, 0.1501, 0.3042], ["Zr", 0.6717, 0.1395, 0.4009], ["Zr", 0.1291, 0.1406, 0.7408], ["H", 0.0385, 0.5824, 0.2625], ["H", 0.7033, 0.9967, 0.2206], ["H", 0.7606, 0.8986, 0.2477], ["H", 0.8084, 0.0522, 0.275], ["H", 0.8425, 0.924, 0.9031], ["H", 0.0551, 0.1628, 0.8642], ["H", 0.3843, 0.6548, 0.883], ["H", 0.2153, 0.1994, 0.8537]]}, "definitions": "The barrier for holes is the channel's valence edge less the insulator's, and that for electrons is the insulator's conduction edge less the channel's. By our own rule, the glass's valence edge passes over one filled level for every 20 anions, which in oxides usually puts it 0.2 to 0.7 eV under the highest, and with nitrogen can put it further. Its conduction edge passes over up to as many empty levels that are spread over fewer than ten atoms.", "run_times": ["r²SCAN and HSE06 on the channel in our DFT code, 2 runs (3 to 12 atoms): 22 to 28 s each on 16 vCPUs (AMD EPYC, Intel Xeon).", "melt, quench and vibrations of the glass with PET-MAD, 6 runs (102 atoms): 2,022 to 2,582 s each on 4 vCPUs (AMD EPYC).", "r²SCAN relaxation of the glass in our DFT code, 6 runs (102 atoms): 144 to 319 s each on 16 vCPUs (AMD EPYC, Intel Xeon).", "levels of the glass in our DFT code, once with HSE06 and twice with dielectric-dependent PBE0, 6 runs (102 atoms): 202 to 369 s each on 16 vCPUs (AMD EPYC).", "melt and quench of the film with PET-MAD, 16 runs (125 atoms): 2,022 to 3,255 s each on 4 vCPUs (AMD EPYC).", "relaxation of the sheet on the film with PET-MAD and D3, 16 runs (161 atoms): 455 to 691 s each on 4 vCPUs (AMD EPYC).", "r²SCAN+rVV10 relaxation of the stack in our DFT code, 16 runs (161 atoms): 67 to 342 s each on 16 vCPUs (AMD EPYC, Intel Xeon)."]}